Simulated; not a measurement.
{"formula": "Ga8As7P", "space_group": "F-43m", "property": "a calculation that gave no result", "of": {"calculation": "a search for hops in a learned potential", "settings": {"ion": "P", "by": "interstitial"}}, "method": {"name": "a search for hops in a learned potential, for the crystal as relaxed in r²SCAN", "program": "UPET 0.3.1, and the DFT code"}, "notes": ["The remaining notes are on the crystal's structure and ground state.", "The gap in r²SCAN is typically 20 to 30% too narrow, by our tests."], "structure": {"cell": {"a": 11.278}, "sites": [["Ga", "16e", 0.1251, 0.1251, 0.1251], ["Ga", "16e", 0.6227, 0.6227, 0.6227], ["As", "4a", 0, 0, 0], ["As", "24g", -0.0001, 0.25, 0.25], ["P", "4b", 0.5, 0.5, 0.5]], "relaxed_in": "r²SCAN", "starting_structure": "an ordered model of a disordered alloy, made by putting other elements into a structure from the Materials Project or the Crystallography Open Database and relaxing it with the learned potential PET-OMat"}, "ground_state": {"method": "r²SCAN", "program": "dft", "energy_above_hull_meV_per_atom": 3, "magnetic_order": "none"}, "notes_on_the_results": {"notes": ["No barrier is given for interstitial P, since the search in the learned potential failed to reach the saddle of a hop that may decide the barrier, and a second search, in PET-OMat, gave no sound path either. So DFT had no sound path to calculate. The search ran in the learned potential PET-MAD, in a supercell of 64 atoms that repeats every 11.3 Å, with the crystal's lattice held. The interstitial and its saddles were then relaxed again in a cell of 256 atoms (19.5 Å), whose energies are given. The potential has no notion of charge. The interstitial can rest in several forms. Form A is a pair of P atoms 2.13 Å apart that share one P site. Form B, which is 0.23 eV higher, is at (0.07, 0.07, 0.73), with 1 Ga at 2.21 Å and 2 As at 2.33 Å. Form C, which is 0.32 eV higher, is at (0.06, 0.69, 0.79), with 1 As at 2.24 Å and 3 Ga at 2.29 to 2.53 Å (1 atom of As has moved 1.4 Å). Form D, which is 0.25 eV higher, is at (0.06, 0.02, 0.66), with 1 Ga at 2.21 Å, 1 As at 2.41 Å and 1 P at 2.18 Å. Energies are counted from the interstitial's lowest form. The interstitial's lowest hops are one from form A to form A, of 1.63 Å along ⟨110⟩, with its saddle at 0.12 eV; one from form A to form A, in which 2 atoms move together, by 1.72 and 1.71 Å, at 0.23 eV in the smaller cell; one from form A to form D, in which 2 atoms move together, by 1.59 and 1.13 Å, at 0.35 eV; one from form C to form C, of 2.08 Å along ⟨110⟩, at 0.75 eV. A saddle that is given only for the smaller cell couldn't be followed into the larger. Of 19 candidate hops, 5 were followed to a saddle, and 1 of those proved to be several hops in a row. Halfway along, and roughly relaxed by the potential in the smaller cell, 4 hops whose saddles weren't reached lie at 0.22 eV (though its saddle is probably over 0.33), 0.52 eV, 0.55 eV and 0.59 eV. The search broke down there, so that is no result. 3 of their bands had their highest images at 19.60 eV, 16.68 eV and 7.01 eV when given up, which is no result either. The search was then repeated with PET-OMat as the potential. As the potential relaxes them, without DFT, the hops that it followed to a saddle cross the crystal in all three directions at 0.56 eV. That figure doesn't count as a value. As the potential relaxes it, a form of the interstitial has equivalent places 0.6 Å apart, which the search counts as one. No saddle was sought for the step between them, so if the path needs that step, the barrier may be higher. Every barrier, place, length and energy here, but the perfect crystal's, comes from structures that the learned potential relaxed and DFT didn't. Fixed settings of the search for hops, unless a run says otherwise: BFGS relaxes the defect's forms to 0.015 eV/Å or for 150 steps, whichever comes first. A band starts with 5 to 9 images between its ends, and has springs of 1 eV/Å² and the improved tangent. FIRE moves it to 0.3 eV/Å or for 25 steps, and then, with its top image climbing and looser limits for the others, to 0.04 eV/Å or for 80 steps. A band that passes a resting place is split there. A top image that hasn't settled is then moved on its own, by BFGS. A hop is given up if its ends relax to other places, if over 0.12 eV/Å is left on its top image, or if an atom jumps over 2.2 Å between images. In a larger cell BFGS relaxes each form and saddle to 0.01 eV/Å or for 110 steps, with a saddle kept from moving along its band. Any band still running 120 minutes into the search is stopped, and so is any relaxation at 180 minutes. Within one search, any second potential only recalculates the energies, with no atom moved, and its figures aren't given here."]}, "run_times": {"this_calculation": ["The learned potential PET-MAD, relaxations and nudged elastic bands for an interstitial's hops (65 atoms, at least 5 paths, minima and saddles relaxed again with 257 atoms): 17 min on 16 vCPUs (AMD EPYC).", "The learned potential PET-OMat, relaxations and nudged elastic bands for an interstitial's hops (65 atoms, at least 7 paths, minima and saddles relaxed again with 257 atoms): 10 min on 16 vCPUs (Intel Xeon).", "Together these used 7.2 vCPU-hours."]}}